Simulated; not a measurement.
{"formula": "SrScRh2", "space_group": "P4/mmm", "property": "optical response and colour of a metal", "method": {"name": "r²SCAN", "program": "dft", "known_error": "In our tests on 21 metals, its reflectance near 633 nm missed the measured one by 4 percentage points in the median, but by 19 to 28 in copper, TiN and AuAl₂, and in an earlier test by 38 in VN."}, "notes": ["The spectrum is that of independent particles, without local fields or spin–orbit coupling. The free electrons' damping isn't calculated, but taken as 0.1 eV. The transitions between bands are smeared by 0.1 eV, and their lifetimes, which would smooth peaks and dips, are left out.", "A reflectance is a flat surface's at normal incidence, and the colour is that of its mirror reflection in daylight. They and ε are means over polarisations. The film is free-standing and has that mean ε, and the sunlight is AM1.5G. The sphere is far smaller than the wavelength, and a value for a range is a mean over photon energy.", "The lowest plasmon is taken as the first energy at which ε₁ rises through zero with an ε₂ under 2, or under 5 if that zero is sharp. The strongest peak of energy loss can lie far higher. Over 8 eV ε₁ often grazes zero, so the plasmon can be many eV wide, and another zero could have counted. Its energy hasn't been tested against measurement."], "values": {"unscreened_plasma_energy_of_free_electrons_eV": 5.34, "least_unscreened_plasma_energy_over_polarisations_eV": 4.41, "polarisation_of_plasmon_and_onset": "across c", "lowest_plasmon_eV": 10.46, "interband_onset_eV": null, "reflectance_percent": {"450 nm": 39, "550 nm": 46, "633 nm": 52, "650 nm": 53}, "permittivity_at_633_nm": {"ε1": -3.4, "ε2": 11}, "interband_ε2": {"0.5 eV": 36, "0.75 eV": 40, "1 eV": 29, "1.25 eV": 20, "1.5 eV": 13, "2 eV": 10, "3 eV": 9.5, "5 eV": 9.4}, "plasmonic_quality_−ε1/ε2_at_633_nm": 0.33, "colour_CIELAB": {"L*": 74, "a*": 2, "b*": 7, "C*": 7}, "sunlight_absorbed_by_an_opaque_piece_percent": 40, "daylight_through_a_10_nm_film_percent": 40, "width_of_hyperbolic_range_eV": 0.0, "absorption_of_a_small_sphere_in_water_um2_per_um3": {"400 to 700 nm": 23, "700 to 1350 nm": 6.8}, "mean_interband_ε2_from_800_to_2500_nm": 28}, "structure": {"cell": {"a": 3.294, "c": 7.201}, "sites": [["Sr", "1a", 0, 0, 0], ["Sc", "1b", 0, 0, 0.5], ["Rh", "2h", 0.5, 0.5, 0.295]], "relaxed_in": "r²SCAN", "starting_structure": "a calculated one from the Alexandria database"}, "ground_state": {"method": "r²SCAN", "program": "dft", "energy_above_hull_meV_per_atom": 99, "magnetic_order": "none"}, "notes_on_the_results": {"notes": ["The free electrons' plasma energy is 5.34 eV (5.8 across c and 4.4 along c). The plasmon is given for light polarised across c, where the crystal conducts best. That polarisation's ε₁ first rises through zero at 2.72 eV, but with an ε₂ of 7.1 that is too damped to count as a plasmon. The lowest zero that is sharp, or has little loss, is the plasmon at 10.46 eV.", "Up to 8 eV, the mean ε₂ of the transitions between bands has a local peak of 12 at 4.6 eV. For light polarised across c, the ε₂ of the transitions between bands is already over 1 at 0.3 eV, the lowest energy that is looked at, so no onset is given. A clear window, in which it stays under 1 just above the plasmon, is looked for only where the plasmon lies under 5 eV.", "At 633 nm, by axis, ε is −5.1 + 10i across c and −0.06 + 11i along c. Depending on the polarisation, it reflects 56% across c and 44% along c, a contrast of 12 points.", "Between 0.5 and 5 eV, a small sphere of it in water absorbs with its most prominent peak at 3.25 eV, where its cross-section for each volume is 33 μm² per μm³ and ε is −2.2 + 6.9i for the polarisation that absorbs most. By 5 eV that cross-section has risen further, to 57. The sphere's plasmon needs ε₁ near −3.5 and a small ε₂.", "From 1.97 eV to 2.71 eV, ε₁ is negative for one polarisation and positive for another, and that is the widest of several such stretches. But to count as hyperbolic it has to be larger in size than ε₂ in both, and no such range is 0.05 eV wide. Within that stretch it comes nearest at 2.32 eV, where ε is −2.3 + 9.2i across c and 2.9 + 12i along c."]}, "run_times": {"this_property": ["r²SCAN single point with independent-particle optics (4 atoms, 726 k-points, 363-point k-mesh for the optics, 72 bands, k·p interpolation between the k-points): 51 s on 4 vCPUs (Intel Xeon)."]}}